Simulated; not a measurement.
{"material": "PdSn₄ on 3C-SiC(110)", "family": "contacts to silicon carbide", "design": {"semiconductor": "3C-SiC", "face": "(110)", "contact": "PdSn4"}, "name": "PdSn₄ on 3C-SiC(110)", "semiconductor": "3C-SiC", "semiconductor_face": "(110)", "contact": "PdSn4", "contact_structure": "relaxed from COD 1536196", "contact_space_group": "Ccce", "spin": "none, so any magnetic order is left out", "terminating_element": null, "segregated_element": null, "method": "Periodic cells of alternating semiconductor and contact, each with two interfaces and its own orientation of the contact, which takes the strain. The learned potential PET-MAD chose each cell's endings and arrangement. Our DFT code then relaxed all but the semiconductor's middle in r²SCAN (PAW, 480 eV). A barrier joins r²SCAN's Fermi level to the bulk's HSE06 band edges through the electrostatic potential in that middle, with spin–orbit coupling in the valence edge. It and the interface energy are means of the cell's two interfaces. The interface energy is against the bulk semiconductor and the strained contact, whose strain energy is the learned potential's, at the chemical potentials given, which are in the middle of any range that is left free, and against the pure element for any added atoms. That with no reservoir has each cell at the potentials that favour it least, of those that the two crystals allow. A relaxation has settled once its forces are under 0.12 eV/Å and the next step promises under 0.03 eV, or once they are under 0.35 eV/Å and two steps have gained under 0.03 eV.", "check_against_measurements": {"summary": "This method failed its comparison with measurements on such contacts. Against 8 published barriers of cleanly laid or reacted contacts on bare 6H-SiC, it was 0.39 eV off (root mean square), and 0.18 eV too high on average. Seven more, on oxygen-covered 3C-SiC, were 0.71 eV too low. Over all 15, the difference between two contacts was 0.51 eV off, which is worse than the 0.41 eV of predicting none, and had the right sign in only 12 of 23 pairs that differ by 0.2 eV or more. Most compounds, and interface energies, are unchecked. The calculated gaps are 0.11 to 0.14 eV under the measured ones in Hara's thesis (Kyoto University). So these values are this method's, and aren't known to be a real contact's.", "properties": {}}, "notes": ["with one cell, the barrier is that of the arrangement found, and another search could give a different one", "every interface is clean and at 0 K; the search lets the outer 3 to 4 Å of each crystal mix, which for a reactive metal can take up most or all of the contact, as that may be only 11 Å thick", "the search is short and can miss the lowest arrangement, and the barriers have no image lowering or band bending", "the k-mesh is shifted to leave out the zone's centre, so states at a band's very edge aren't sampled; a negative barrier means that the Fermi level lies in the band, and its size is rough", "VASP supplied the band edges' small steps from the k-mesh to the true extrema, and the spin–orbit shift"], "electron_barrier_eV": 0.63, "hole_barrier_eV": 1.59, "hse06_band_gap_eV": 2.22, "interface_energy_J_per_m2": 1.84, "interface_energy_with_no_reservoir_J_per_m2": 2.08, "values_are": "means over the cells", "cells_without_a_result": 0, "barrier_standard_error_eV": 0.27, "barrier_standard_error_is": "from the 0.27 eV by which such a contact's cells usually scatter", "chemical_potentials_against_the_elements_eV": {"Si": -0.36, "C": -0.36, "Pd": -0.63, "Sn": -0.16}, "cells": [{"contact_face": "(021)", "contact_strains_percent": [0.7, -5.2], "area_angstrom2": 53.6, "formula": "C55Pd9Si56Sn28", "electron_barrier_eV": 0.63, "hole_barrier_eV": 1.59, "interface_energy_J_per_m2": 1.84, "k_mesh": [6, 4, 1], "largest_force_eV_per_angstrom": 0.091, "relaxation_settled": true, "thickest_mixed_layer_angstrom": 0.0, "contact_atoms": 37, "contact_atoms_over_3.6_angstrom_from_the_semiconductors": 25, "structure_from_the_learned_potential": {"lattice_angstrom": [[-6.157, 0.0, 0.0], [-3.079, -8.707, 0.0], [-3.309, -0.595, 37.886]], "species": ["Sn", "Sn", "Sn", "Sn", "Pd", "Pd", "Pd", "Pd", "Sn", "Sn", "Sn", "Sn", "Si", "Si", "Si", "C", "C", "C", "C", "Si", "C", "Si", "C", "C", "Si", "Si", "Si", "C", "Si", "Si", "Si", "C", "C", "C", "Si", "C", "C", "C", "C", "Si", "Si", "C", "Si", "Si", "Si", "C", "Si", "C", "Si", "C", "Si", "C", "Si", "C", "Si", "C", "Si", "C", "Si", "C", "Si", "C", "Si", "C", "Si", "C", "Si", "C", "Si", "C", "Si", "C", "Si", "C", "Si", "C", "Si", "C", "Si", "C", "Si", "C", "Si", "C", "Si", "C", "Si", "C", "Si", "C", "Si", "C", "Si", "C", "Si", "C", "Si", "C", "Si", "C", "Si", "C", "Si", "C", "Si", "C", "Si", "C", "C", "Si", "Si", "Si", "Si", "C", "C", "C", "Si", "Si", "C", "C", "Si", "C", "Si", "Sn", "Pd", "Sn", "Sn", "Sn", "Sn", "Sn", "Pd", "Sn", "Sn", "Sn", "Sn", "Pd", "Sn", "Sn", "Sn", "Sn", "Pd", "Sn", "Sn", "Sn", "Sn", "Pd", "Sn", "Sn"], "cartesian_positions_angstrom": [[-6.608, -2.962, -16.586], [-6.324, -7.017, -16.498], [-3.158, -6.616, -16.287], [-3.614, -2.383, -16.015], [-1.619, -0.461, -16.204], [-7.723, -6.966, -14.061], [-1.536, -2.548, -14.073], [-4.558, -6.89, -13.989], [-6.083, -0.42, -13.635], [-6.344, -4.743, -13.632], [-3.04, -0.255, -13.501], [-3.539, -4.09, -13.236], [-7.727, -6.456, -11.589], [-1.516, -2.156, -11.544], [-4.638, -6.474, -11.549], [-6.107, -1.167, -11.528], [-6.181, -5.436, -11.488], [-3.06, -1.127, -11.474], [-3.11, -5.42, -11.482], [-4.567, -2.219, -11.466], [-7.706, -7.615, -10.068], [-9.225, -8.713, -10.052], [-4.613, -7.632, -10.056], [-1.541, -3.274, -10.027], [-6.161, -8.69, -10.021], [-6.161, -4.35, -9.999], [-3.08, -4.354, -9.972], [-4.616, -3.284, -9.95], [-7.697, -6.536, -8.486], [-4.614, -6.536, -8.482], [-1.541, -2.163, -8.48], [-6.158, -1.077, -8.484], [-3.082, -1.074, -8.471], [-6.157, -5.452, -8.47], [-4.62, -2.165, -8.448], [-3.074, -5.451, -8.454], [-1.539, -3.262, -6.94], [-7.696, -7.62, -6.939], [-4.618, -7.619, -6.936], [-3.08, -8.705, -6.936], [-6.157, -4.356, -6.93], [-4.618, -3.265, -6.919], [-6.157, -8.705, -6.928], [-3.078, -4.354, -6.922], [-7.697, -6.532, -5.392], [-6.157, -1.086, -5.393], [-4.618, -6.53, -5.391], [-3.078, -1.087, -5.389], [-4.618, -2.175, -5.384], [-6.158, -5.443, -5.39], [-1.539, -2.176, -5.392], [-3.078, -5.443, -5.386], [-6.157, -4.354, -3.848], [-7.696, -7.619, -3.848], [-3.079, -4.354, -3.848], [-4.618, -7.619, -3.848], [-3.079, 0.0, -3.848], [-4.618, -3.265, -3.848], [0.0, 0.0, -3.848], [-1.539, -3.265, -3.848], [-4.618, -2.177, -2.309], [-6.157, -5.442, -2.309], [-1.539, -2.177, -2.309], [-3.079, -5.442, -2.309], [-4.618, -6.531, -2.309], [-3.079, -1.088, -2.309], [-7.696, -6.531, -2.309], [-6.157, -1.088, -2.309], [-3.079, 0.0, -0.77], [-4.618, -3.265, -0.77], [0.0, 0.0, -0.77], [-1.539, -3.265, -0.77], [-3.079, -4.354, -0.77], [-4.618, -7.619, -0.77], [-6.157, -4.354, -0.77], [-7.696, -7.619, -0.77], [-4.618, -6.531, 0.77], [-3.079, -1.088, 0.77], [-7.696, -6.531, 0.77], [-6.157, -1.088, 0.77], [-1.539, -2.177, 0.77], [-3.079, -5.442, 0.77], [-4.618, -2.177, 0.77], [-6.157, -5.442, 0.77], [-3.079, -4.354, 2.309], [-4.618, -7.619, 2.309], [-6.157, -4.354, 2.309], [-7.696, -7.619, 2.309], [0.0, 0.0, 2.309], [-1.539, -3.265, 2.309], [-3.079, 0.0, 2.309], [-4.618, -3.265, 2.309], [-1.539, -2.177, 3.848], [-3.079, -5.442, 3.848], [-4.618, -2.177, 3.848], [-6.157, -5.442, 3.848], [-7.696, -6.531, 3.848], [-6.157, -1.088, 3.848], [-4.618, -6.531, 3.848], [-3.079, -1.088, 3.848], [0.012, -0.011, 5.41], [-1.538, -3.275, 5.393], [-3.076, 0.023, 5.372], [-4.618, -3.29, 5.341], [-6.165, -4.359, 5.414], [-7.704, -7.596, 5.409], [-3.081, -4.366, 5.372], [-4.616, -7.608, 5.413], [-3.025, -1.077, 6.875], [-4.501, -2.243, 6.877], [-1.514, -2.19, 6.937], [-4.646, -6.52, 6.976], [-7.728, -6.51, 6.978], [-3.142, -5.421, 6.959], [-6.088, -1.174, 6.97], [-6.191, -5.401, 7.025], [-3.422, -4.009, 8.212], [-6.112, -8.698, 8.396], [-7.652, -7.689, 8.44], [-1.72, -3.233, 8.472], [-9.182, -8.729, 8.461], [-4.563, -7.662, 8.472], [-6.49, -4.455, 8.707], [-2.666, -1.945, 10.126], [-4.732, -3.841, 10.253], [-7.546, -6.368, 10.242], [-4.324, -6.458, 10.37], [-5.864, -1.385, 10.756], [-6.648, -4.061, 12.383], [-7.063, -8.465, 12.34], [-1.815, -1.598, 12.663], [-3.648, -3.626, 12.942], [-4.017, -7.751, 13.048], [-6.066, -6.121, 14.596], [-5.978, -1.919, 14.592], [-8.068, -8.025, 14.879], [-2.952, -5.426, 15.23], [-2.966, -1.214, 15.2], [-6.965, -3.762, 16.725], [-3.879, -8.222, 16.825], [-4.942, -5.644, 17.17], [-3.929, -3.036, 17.42], [-6.949, -7.549, 17.458], [-6.092, -1.311, 19.129], [-2.881, -5.889, 19.036], [-1.873, -3.287, 19.243], [-3.013, -0.782, 19.648], [-5.961, -5.068, 19.688]]}, "structure_relaxed_in_r2scan": {"lattice_angstrom": [[-6.157, 0.0, 0.0], [-3.079, -8.707, 0.0], [-3.241, -0.511, 37.863]], "species": ["Sn", "Sn", "Sn", "Sn", "Pd", "Pd", "Pd", "Pd", "Sn", "Sn", "Sn", "Sn", "Si", "Si", "Si", "C", "C", "C", "C", "Si", "C", "Si", "C", "C", "Si", "Si", "Si", "C", "Si", "Si", "Si", "C", "C", "C", "Si", "C", "C", "C", "C", "Si", "Si", "C", "Si", "Si", "Si", "C", "Si", "C", "Si", "C", "Si", "C", "Si", "C", "Si", "C", "Si", "C", "Si", "C", "Si", "C", "Si", "C", "Si", "C", "Si", "C", "Si", "C", "Si", "C", "Si", "C", "Si", "C", "Si", "C", "Si", "C", "Si", "C", "Si", "C", "Si", "C", "Si", "C", "Si", "C", "Si", "C", "Si", "C", "Si", "C", "Si", "C", "Si", "C", "Si", "C", "Si", "C", "Si", "C", "Si", "C", "C", "Si", "Si", "Si", "Si", "C", "C", "C", "Si", "Si", "C", "C", "Si", "C", "Si", "Sn", "Pd", "Sn", "Sn", "Sn", "Sn", "Sn", "Pd", "Sn", "Sn", "Sn", "Sn", "Pd", "Sn", "Sn", "Sn", "Sn", "Pd", "Sn", "Sn", "Sn", "Sn", "Pd", "Sn", "Sn"], "cartesian_positions_angstrom": [[-6.575, -2.972, -16.563], [-6.342, -6.932, -16.465], [-3.162, -6.686, -16.299], [-3.568, -2.446, -16.037], [-1.715, -0.429, -16.283], [-7.736, -6.922, -14.028], [-1.528, -2.539, -14.08], [-4.592, -6.872, -14.016], [-6.099, -0.39, -13.625], [-6.284, -4.696, -13.592], [-3.055, -0.259, -13.515], [-3.468, -4.176, -13.281], [-7.721, -6.446, -11.573], [-1.529, -2.15, -11.562], [-4.635, -6.487, -11.566], [-6.116, -1.164, -11.525], [-6.175, -5.436, -11.471], [-3.074, -1.118, -11.479], [-3.107, -5.426, -11.466], [-4.572, -2.207, -11.48], [-7.705, -7.615, -10.059], [-9.222, -8.716, -10.039], [-4.612, -7.634, -10.049], [-1.54, -3.27, -10.028], [-6.163, -8.692, -10.016], [-6.158, -4.346, -9.987], [-3.076, -4.352, -9.966], [-4.612, -3.283, -9.957], [-7.696, -6.534, -8.486], [-4.612, -6.536, -8.487], [-1.539, -2.162, -8.484], [-6.156, -1.08, -8.476], [-3.08, -1.076, -8.467], [-6.156, -5.451, -8.463], [-4.617, -2.165, -8.452], [-3.073, -5.45, -8.449], [-1.538, -3.262, -6.941], [-7.694, -7.621, -6.938], [-4.616, -7.618, -6.937], [-3.078, -8.706, -6.934], [-6.156, -4.357, -6.928], [-4.617, -3.264, -6.92], [-6.154, -8.706, -6.928], [-3.077, -4.355, -6.921], [-7.696, -6.532, -5.393], [-6.156, -1.086, -5.39], [-4.617, -6.531, -5.392], [-3.077, -1.087, -5.388], [-4.617, -2.176, -5.385], [-6.158, -5.442, -5.387], [-1.538, -2.176, -5.392], [-3.077, -5.442, -5.384], [-6.157, -4.354, -3.848], [-7.696, -7.619, -3.848], [-3.079, -4.354, -3.848], [-4.618, -7.619, -3.848], [-3.079, 0.0, -3.848], [-4.618, -3.265, -3.848], [0.0, 0.0, -3.848], [-1.539, -3.265, -3.848], [-4.618, -2.177, -2.309], [-6.157, -5.442, -2.309], [-1.539, -2.177, -2.309], [-3.079, -5.442, -2.309], [-4.618, -6.531, -2.309], [-3.079, -1.088, -2.309], [-7.696, -6.531, -2.309], [-6.157, -1.088, -2.309], [-3.079, 0.0, -0.77], [-4.618, -3.265, -0.77], [0.0, 0.0, -0.77], [-1.539, -3.265, -0.77], [-3.079, -4.354, -0.77], [-4.618, -7.619, -0.77], [-6.157, -4.354, -0.77], [-7.696, -7.619, -0.77], [-4.618, -6.531, 0.77], [-3.079, -1.088, 0.77], [-7.696, -6.531, 0.77], [-6.157, -1.088, 0.77], [-1.539, -2.177, 0.77], [-3.079, -5.442, 0.77], [-4.618, -2.177, 0.77], [-6.157, -5.442, 0.77], [-3.079, -4.354, 2.309], [-4.618, -7.619, 2.309], [-6.157, -4.354, 2.309], [-7.696, -7.619, 2.309], [0.0, 0.0, 2.309], [-1.539, -3.265, 2.309], [-3.079, 0.0, 2.309], [-4.618, -3.265, 2.309], [-1.539, -2.177, 3.848], [-3.079, -5.442, 3.848], [-4.618, -2.177, 3.848], [-6.157, -5.442, 3.848], [-7.696, -6.531, 3.848], [-6.157, -1.088, 3.848], [-4.618, -6.531, 3.848], [-3.079, -1.088, 3.848], [0.013, -0.016, 5.415], [-1.543, -3.278, 5.389], [-3.074, 0.022, 5.377], [-4.62, -3.287, 5.336], [-6.165, -4.359, 5.416], [-7.706, -7.599, 5.407], [-3.087, -4.368, 5.372], [-4.616, -7.609, 5.409], [-3.021, -1.068, 6.871], [-4.494, -2.242, 6.883], [-1.522, -2.194, 6.934], [-4.65, -6.527, 6.978], [-7.734, -6.52, 6.982], [-3.149, -5.421, 6.953], [-6.094, -1.182, 6.971], [-6.196, -5.406, 7.023], [-3.439, -4.021, 8.216], [-6.12, -8.714, 8.426], [-7.664, -7.699, 8.444], [-1.74, -3.243, 8.468], [-9.19, -8.741, 8.47], [-4.566, -7.665, 8.482], [-6.518, -4.48, 8.713], [-2.673, -1.98, 10.136], [-4.736, -3.856, 10.235], [-7.559, -6.379, 10.261], [-4.334, -6.462, 10.38], [-5.867, -1.411, 10.76], [-6.685, -4.075, 12.376], [-7.074, -8.442, 12.336], [-1.807, -1.584, 12.669], [-3.665, -3.605, 12.864], [-4.014, -7.729, 13.039], [-6.068, -6.069, 14.623], [-5.963, -1.905, 14.587], [-8.051, -8.015, 14.881], [-2.938, -5.423, 15.162], [-2.932, -1.226, 15.183], [-6.973, -3.748, 16.71], [-3.884, -8.205, 16.787], [-4.891, -5.607, 17.188], [-3.955, -2.942, 17.424], [-6.902, -7.563, 17.426], [-6.065, -1.21, 19.086], [-2.836, -5.84, 19.01], [-1.858, -3.21, 19.203], [-2.958, -0.726, 19.649], [-5.947, -5.024, 19.679]]}}], "notes_on_the_results": {"notes": ["the search could add or remove atoms at the chemical potentials given, as if from a reservoir, and the interface energy includes what that gained; had the two crystals been their only source, with pure elements left over, the same cells would give 2.08 J/m², or less if those elements reacted in turn"]}, "run_times": ["structure search with the learned potential PET-MAD (148 atoms): 889 s on 16 vCPUs (AMD EPYC).", "r²SCAN relaxation in our DFT code (148 atoms): 85 s on 16 vCPUs (AMD EPYC).", "r²SCAN single point in our DFT code (148 atoms): 536 s on 16 vCPUs (AMD EPYC)."]}